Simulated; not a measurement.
{"formula": "NaErO2", "space_group": "R-3m", "property": "large polarons", "method": {"name": "r²SCAN, by Fröhlich's model and Feynman's solution of it, from the band masses, the Born charges and the vibrations at Γ", "program": "our DFT code", "known_error": "In our tests on six simple semiconductors and halides, the electrons' coupling lay within 20% of the value that follows from measurements in five (listed by Devreese, arXiv:cond-mat/0004497) and was half of it in CuCl (whose measured phonon we took from memory), and holes, edges of d or f bands and compounds of Pb, Bi or Po weren't tested; none of those tests used our PAW files with 4f in the core."}, "notes": ["With 4f held in the core, the band edges are those of the other electrons, and the real crystal may have a 4f level between them.", "Masses are in electron masses, at the polar phonons' energy from each band edge, and α is the Fröhlich coupling. The model leaves out short-range forces, which can trap a carrier whatever its α.", "Here k is in the reciprocal vectors of the cell that is given.", "The remaining notes are on the crystal's structure and ground state.", "A real form can lie above another if it is made at high pressure or temperature. DFT can also misrank two forms, as r²SCAN puts rutile above anatase, and hcp Co above bcc.", "Er is calculated as trivalent, with its 4f electrons held in the core, so their moment and levels are left out. Its PAW file is pslibrary's, regenerated with an added f projector that was set by agreement with VASP.", "The gap in r²SCAN is usually too narrow, but the 4f levels that are left out, above all Pr's and Tb's, can really lie inside a wide gap, and make the real one narrower still."], "caution": "The crystal's structure or ground state is in some doubt; see the notes after the results.", "values": {"electron_frohlich_coupling": 2.04, "electron_polaron_binding_meV": 140, "electron_polaron_mass_m_e": 0.6, "hole_frohlich_coupling": null, "hole_polaron_binding_meV": null, "hole_polaron_mass_m_e": null, "mean_longitudinal_polar_phonon_meV": 67}, "structure": {"cell": {"a": 3.356, "c": 16.444}, "sites": [["Na", "3a", 0, 0, 0], ["Er", "3b", 0, 0, 0.5], ["O", "6c", 0, 0, 0.2371]], "relaxed_in": "r²SCAN", "starting_structure": "a measured one from the Crystallography Open Database"}, "ground_state": {"method": "r²SCAN", "program": "our DFT code", "energy_above_hull_meV_per_atom": 6, "magnetic_order_without_4f_moments": "none"}, "notes_on_the_results": {"notes": ["ε∞ is 3.34 and ε₀ is 13.2, and 1/ε∞ − 1/ε₀, as a mean over directions, is 0.223. The longitudinal polar modes that screen most lie at about 68 meV.", "Electrons, at Γ: the conductivity mass is 0.41, and α uses ⟨√m⟩² = 0.41. Summed over the polar modes, α is 2.04, and with a mean phonon of 67 meV the length √(ħ/2mω) is 11.8 Å. The polaron is bound by 140 meV, and its mass is 0.60.", "Holes, at Γ: the conductivity mass is 2.0, and α uses ⟨√m⟩² = 1.9, over 2 bands. Summed over the polar modes, α is 4.40, and with a mean phonon of 66 meV the length √(ħ/2mω) is 5.5 Å. The polaron is bound by 310 meV, and its mass is 8.5. With the band's anisotropy, the coupling is taken to add to the polaron's mass as α = 5.17 would in a round band. The bands' mixing, which is left out, would make the polaron heavier. By direction and band, the masses run from about 0.41 to 6.3 or more, so one mass stands for them only roughly. So heavy a carrier, with so short a length, may really be a small polaron, which this model doesn't describe. None of these numbers for the holes counts as a value, since in r²SCAN another valley at a point near k = (0.11, 0.11, 0), or a flat stretch of the band, lies within 0.05 eV of their edge, and the model leaves that out.", "The remaining notes are on the crystal's structure and ground state.", "The crystal lies 6 meV per atom above another structure of this formula, a measured one (COD 1533712) in space group C2/c."]}, "run_times": {"this_property": ["Our DFT code, r²SCAN DFPT Γ-point phonons, permittivity and Born charges with their ground state (4 atoms, 196 k-points, 256-point k-mesh for the field's response in a reduced basis, 784-point k-mesh for the sum of the electric susceptibility): 2.4 min on 4 vCPUs (Intel Xeon).", "Our DFT code, r²SCAN single point with band energies, 4 runs (4 atoms, 196 k-points): from 6 s to 7 s (both of those: bands at 15 k-points) on 4 vCPUs (Intel Xeon), summing to 27 s.", "Together these used 11 vCPU-minutes."]}}